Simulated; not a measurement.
{"formula": "InGaBr4", "space_group": "P2/c", "property": "lattice thermal conductivity", "of": {"temperature_K": 300}, "method": {"name": "the phonons' Boltzmann equation by relaxation times, with three-phonon and isotope scattering, and wave-like tunnelling between branches, on forces from r²SCAN+rVV10", "program": "The DFT code and phono3py 4.13, with our own scripts for the force constants", "known_error": "In our tests near 300 K, some in PBEsol, crystals that were too anharmonic for this method or had imaginary modes came out at 0.3 to 4 times the measured value."}, "notes": ["The crystal is taken as perfectly ordered, and any mixing of its elements on one kind of site, as in a solid solution, would usually lower the conductivity, and greatly if their masses differ widely.", "An element's sites are numbered in the order in which the structure lists them.", "Wavevectors q are in the reciprocal axes of the conventional cell.", "The remaining notes are on the crystal's structure and ground state.", "The gap of a halide in r²SCAN+rVV10 is typically 25 to 35% too narrow, by our tests."], "caution": "Some of these results are doubtful; see the notes after them.", "values": {"conductivity_W_per_m_K": null}, "structure": {"cell": {"a": 8.679, "b": 7.332, "c": 13.027, "beta": 106.3}, "sites": [["In", "2e", 0, 0.0888, 0.25], ["In", "2f", 0.5, 0.6211, 0.25], ["Ga", "4g", 0.2843, 0.2127, 0.047], ["Br", "4g", 0.1531, 0.4267, 0.1264], ["Br", "4g", 0.1993, 0.2622, 0.8612], ["Br", "4g", 0.21, 0.0798, 0.5858], ["Br", "4g", 0.4394, 0.2598, 0.3921]], "relaxed_in": "r²SCAN+rVV10", "starting_structure": "a calculated one from the Materials Project"}, "ground_state": {"method": "r²SCAN+rVV10", "program": "dft", "energy_above_hull_meV_per_atom": 0, "magnetic_order": "none"}, "notes_on_the_results": {"notes": ["The conductivity isn't settled, since the fitted force constants give imaginary phonons, among them one of 7i cm⁻¹ at q = (0, 1/6, 0) (in the Brillouin zone of P2/c), with 49% of its kinetic energy on In (37% on In1 and 13% on In2) and 44% on Br (14% on Br2 and 11% on Br3), which may be the fit's error or a real instability.", "With the imaginary modes simply left out, phono3py gives 0.19 W/(m K) at 300 K, as a mean over directions, with principal values from 0.17 to 0.20. That is by relaxation times and tunnelling, and without four-phonon scattering. It may be far off, and counts as no value. In our test in DFT, five real crystals with modes of up to 110i cm⁻¹ came out at 0.3 to 1.9 times their measured conductivities.", "Its harmonic spectrum, by frozen waves, leaves it unsettled whether any mode is imaginary. The lowest came out at 7i cm⁻¹ at q = (0, 1/4, 0)."]}, "run_times": {"this_property": ["Drawing of randomly displaced supercells: 2 s on 4 vCPUs (AMD EPYC).", "r²SCAN+rVV10 single point, 74 runs: from 7 s (96 atoms, 1 k-point) to 26 s (120 atoms, 2 k-points) on 16 vCPUs (AMD EPYC), summing to 19 min.", "r²SCAN DFPT permittivity and Born charges with their ground state (24 atoms, 12 k-points, further k-points of its own for the field's response): 4 s on one H100 GPU.", "phono3py, harmonic phonons, after a fit of force constants to given forces (24 atoms, 245 q-points): 2.5 min on 16 vCPUs (AMD EPYC).", "phono3py, phonon Boltzmann transport by relaxation times with three-phonon scattering, after a fit of force constants to given forces (24 atoms, 245 q-points): 5.2 min on 16 vCPUs (AMD EPYC).", "Together these used 7.0 vCPU-hours and 4 s of an H100."]}}